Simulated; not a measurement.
{"formula": "Ba3Sr4O7", "space_group": "Immm", "property": "Seebeck coefficient against doping and temperature", "of": {"carriers": "electrons"}, "method": {"name": "Boltzmann equation at a constant relaxation time, on HSE06's bands with spin–orbit coupling, as our own script fitted them to its levels and r²SCAN's", "program": "The DFT code and BoltzTraP2 26.3.1", "known_error": "In our only tests with gaps over 1 eV in r²SCAN, on three oxides and TiCoSb, whose gaps reach 2.2 eV, it fell short of all 14 measured coefficients, typically by a third. Our checks add no k-points between the lines that a note describes, so a value can occasionally be off by several times what they show, above all where many bands cross near an edge, as in a supercell."}, "notes": ["Each mass is that of one parabolic band with as many electrons and the same conductivity or Seebeck coefficient.", "The values without an axis are for grains of all orientations side by side.", "While one sign of carrier conducts, the coefficient depends on how the relaxation time changes with energy, and not on its length. The second set of values has scattering in proportion to the density of states, which in doped crystals missed measurements by more, nearly always falling short, and sometimes had the wrong sign.", "The highest power factor is sought among the dopings of 10¹⁷ to 10²¹ per cm³ that give the coefficient the carriers' own sign, and leave the Fermi level within 0.5 eV of the gap.", "Doping only moves the Fermi level in the static crystal's bands, which is crude at 10²¹ per cm³. Phonon drag and polarons are left out, and whether the crystal can be so doped or so heated isn't calculated.", "The remaining notes are on the crystal's structure and ground state.", "The gap in r²SCAN is typically 20 to 30% too narrow, by our tests."], "structure": {"cell": {"a": 3.763, "b": 5.336, "c": 26.466}, "sites": [["Ba", "2a", 0, 0, 0], ["Ba", "4i", 0, 0, 0.1451], ["Sr", "4i", 0, 0, 0.2852], ["Sr", "4i", 0, 0, 0.4282], ["O", "2d", 0.5, 0, 0.5], ["O", "4j", 0.5, 0, 0.0735], ["O", "4j", 0.5, 0, 0.2221], ["O", "4j", 0.5, 0, 0.3597]], "relaxed_in": "r²SCAN", "starting_structure": "a calculated one from the Materials Project"}, "values": {"net_doping_per_cm3": [1e+18, 1e+19, 1e+20, 1e+21], "seebeck_coefficient_microvolt_per_K": {"300 K": [-515, -318, -134, -36], "600 K": [-597, -399, -207, -67], "900 K": [-649, -451, -257, -96]}, "seebeck_coefficient_with_scattering_by_density_of_states_microvolt_per_K": {"300 K": [-469, -278, -115, -19], "600 K": [-561, -364, -174, -39], "900 K": [-606, -408, -214, -60]}, "seebeck_coefficient_by_axis_microvolt_per_K": {"a": {"300 K": [-515, -319, -135, -33], "600 K": [-596, -398, -206, -65], "900 K": [-647, -449, -254, -96]}, "b": {"300 K": [-524, -326, -134, -36], "600 K": [-596, -398, -204, -69], "900 K": [-647, -448, -254, -99]}, "c": {"300 K": [-499, -304, -132, -40], "600 K": [-599, -402, -215, -68], "900 K": [-657, -459, -266, -94]}}, "conductivity_over_relaxation_time_1e18_per_ohm_m_s": {"300 K": [0.048, 0.47, 4.6, 47], "600 K": [0.047, 0.47, 4.6, 46], "900 K": [0.046, 0.46, 4.6, 46]}, "conductivity_over_relaxation_time_by_axis_1e18_per_ohm_m_s": {"a": {"300 K": [0.059, 0.59, 5.8, 56], "600 K": [0.058, 0.58, 5.8, 55], "900 K": [0.058, 0.57, 5.7, 55]}, "b": {"300 K": [0.051, 0.52, 5.2, 49], "600 K": [0.051, 0.51, 5.1, 49], "900 K": [0.051, 0.51, 5.0, 49]}, "c": {"300 K": [0.032, 0.32, 2.9, 36], "600 K": [0.03, 0.3, 3.0, 35], "900 K": [0.031, 0.31, 3.1, 33]}}, "fermi_level_above_the_conduction_band_bottom_eV": {"300 K": [-0.09, -0.02, 0.06, 0.33], "600 K": [-0.23, -0.11, 0.03, 0.32], "900 K": [-0.39, -0.21, -0.02, 0.31]}, "conductivity_mass_in_electron_masses": {"300 K": [0.59, 0.59, 0.61, 0.6], "600 K": [0.61, 0.61, 0.61, 0.61], "900 K": [0.61, 0.61, 0.61, 0.62]}, "seebeck_mass_in_electron_masses": {"300 K": [1.2, 1.2, 1.1, 1.2], "600 K": [1.1, 1.1, 1.1, 1.2], "900 K": [1.1, 1.1, 1.1, 1.1]}, "highest_power_factor_over_relaxation_time_1e10_W_per_m_K2_s": {"300 K": 8.4, "600 K": 23, "900 K": 44}, "doping_at_that_power_factor_per_cm3": {"300 K": 8e+19, "600 K": 5e+20, "900 K": 6e+20}, "seebeck_coefficient_at_that_power_factor_microvolt_per_K": {"300 K": -151, "600 K": -101, "900 K": -123}, "gap_of_these_bands_eV": 3.77}, "ground_state": {"method": "r²SCAN", "program": "dft", "energy_above_hull_meV_per_atom": 36, "magnetic_order": "none"}, "notes_on_the_results": {"notes": ["The bands are r²SCAN's, corrected by a fit to HSE06's own levels at 37 k-points. Near the edges the fit misses a point that is left out of it by about 2 meV, on average.", "The bands have a gap of 3.77 eV, against a gap of 2.81 eV in r²SCAN with spin–orbit coupling.", "The sums count the calculated bands' states within 1.2 eV of the band edges, with BoltzTraP2's limit on the Fermi function's argument (fd._FD_XMAX) set to 60. For the second set, our script finds the mean squared velocity at each energy in bins of 0.005 meV, on up to eight randomly shifted k-meshes.", "BoltzTraP2 interpolated the bands from 736 k-points that symmetry leaves distinct, and misses further points near the edges by about 1 meV. The crystal's lattice planes lie up to 13.2 Å apart, so each k-point near a band edge was put on a line of 16 across the zone, at right angles to those planes. As a check, the sums were repeated with lines of half as many, and with a Fourier series that is smoother from one line to the next, each time with other random shifts. That changes the given tables of Seebeck coefficients and conductivities by 1% or less, with a coefficient's size taken as at least 86 μV/K and at most 500."]}, "run_times": {"this_property": ["r²SCAN+SOC single point with band energies, 9 runs (14 atoms, 48 k-points): from 11 s (bands at 6 k-points) to 1.8 min (bands at 110 k-points) on 16 vCPUs, summing to 8.7 min.", "Gaussian-process model of a hybrid's correction to the bands, 3 runs: 1 to 2 s each on 4 vCPUs (AMD EPYC), summing to 5 s.", "HSE06+SOC single point with band energies, 2 runs (14 atoms, 15 k-points, light settings): 2.0 min (bands at 13 k-points) and 2.6 min (bands at 18 k-points) on 16 vCPUs (AMD EPYC).", "BoltzTraP2, band interpolation and Boltzmann transport, 3 runs (14 atoms, 19 bands): from 52 s (394 irreducible k-points) to 59 s (736 irreducible k-points) on 4 vCPUs (AMD EPYC), summing to 2.8 min.", "Together these used 3.7 vCPU-hours."]}}